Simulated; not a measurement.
{"formula": "ScPd8Sb2", "space_group": "C2/m", "property": "Bader charges", "method": {"name": "r²SCAN, with Bader's analysis of the density", "program": "our DFT code", "known_error": "In our tests on over 100 crystals, our DFT code's and VASP's mean charges of an element differed by 0.01 e in the median, and by about 0.3 e at most, in perchlorates, where our DFT code's match a calculation with all the electrons."}, "notes": ["Sites are numbered by element in the order of the structure's list, and are given only where an element's atoms differ by 0.05 e or more.", "A Bader charge is not an oxidation state: in a salt it's usually smaller, and in an alloy it also counts how the atoms share the space.", "Our own script averages the atoms' charges, and gives any maximum of the density on a bond between two like atoms of a non-metal or metalloid to those atoms.", "Electrons between the atoms, as in an electride, count as an atom's unless the density has a maximum there.", "The values leave out spin–orbit coupling."], "structure": {"cell": {"a": 14.812, "b": 4.081, "c": 6.542, "beta": 112.03}, "sites": [["Sc", "2a", 0, 0, 0], ["Pd", "4i", 0.0891, 0, 0.4554], ["Pd", "4i", 0.1746, 0, 0.929], ["Pd", "4i", 0.3504, 0, 0.7814], ["Pd", "4i", 0.4646, 0, 0.2542], ["Sb", "4i", 0.3026, 0, 0.3338]], "relaxed_in": "r²SCAN", "starting_structure": "a calculated one from the Alexandria database"}, "values": {"mean_charges_e": {"Sc": 1.68, "Pd": -0.35, "Sb": 0.58}, "charges_of_unlike_sites_e": {"Pd1": -0.33, "Pd2": -0.34, "Pd3": -0.36, "Pd4": -0.4}, "mean_basin_volumes_Å3": {"Sc": 10.1, "Pd": 17.2, "Sb": 17.8}}, "ground_state": {"method": "r²SCAN", "program": "our DFT code", "energy_above_hull_meV_per_atom": 51, "magnetic_order": "none"}, "run_times": {"this_property": ["Our DFT code, r²SCAN single point with Bader charges (11 atoms, 512 k-points): 15 s on 16 vCPUs (Intel Xeon)."]}}